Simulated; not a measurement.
{"formula": "Eu2AsI", "space_group": "R-3m", "property": "magnetic ground state among collinear orders", "method": {"name": "r²SCAN+rVV10", "program": "dft", "known_error": "On compounds whose moments are Eu's in our tests, it told rightly whether a magnet has a net moment or is an antiferromagnet in 40 of 65, gave a net moment to 25 of the 51 antiferromagnets, and gave moments to all 6 that have no magnetic order. Its competing phases and elements may have used any of our builds. Put on one zero, their energies agreed within 0.13 meV per atom in nine of ten, but about one magnetic run in fifty ended in another state."}, "notes": ["The moments are spins alone, and a site's is that within a sphere whose radius is about 0.4 of its atom's shortest bond.", "The values with spin–orbit coupling rest on a further run, with no atom moved and the spins started along c. All the others leave it out.", "The polarisation is averaged over about 0.1 eV.", "r²SCAN can make the volume of a compound of divalent Eu 5% too small."], "caution": "Some of these results are doubtful; see the notes after them.", "values": {"magnetic_order": "ferromagnetic", "kind_of_order_is_decided_in_this_method": true, "net_moment_μB_per_formula_unit": 14.0, "magnetisation_T": 1.26, "site_moments_μB": {"Eu": 6.83, "As": -0.11}, "spin_polarisation_at_fermi_level_percent": 100, "whole_band_gap_of_the_insulating_spin_eV": 1.67, "with_spin_orbit": {"sizes_of_spin_moments_μB": {"Eu": 6.8}, "net_spin_moment_μB_per_formula_unit": 13.96}, "without_it_on_the_same_k_points": {"sizes_of_spin_moments_μB": {"Eu": 6.83}, "net_spin_moment_μB_per_formula_unit": 14.0}, "list_of_orders": [{"order": "parallel spins", "energy_meV_per_magnetic_atom": 0}, {"order": "spins opposed in none of the Eu–Eu pairs at 4.03 Å, all at 5.13 Å and all at 6.79 Å", "energy_meV_per_magnetic_atom": 5.4}, {"order": "spins opposed in all of the Eu–Eu pairs at 4.03 Å, none at 5.13 Å and none at 6.79 Å", "energy_meV_per_magnetic_atom": 7.3}, {"order": "spins opposed in 1/3 of the Eu–Eu pairs at 4.03 Å, 1/3 at 5.13 Å and 1/3 at 6.79 Å", "energy_meV_per_magnetic_atom": 8.6}]}, "structure": {"cell": {"a": 4.448, "c": 22.652}, "sites": [["Eu", "6c", 0, 0, 0.2647], ["As", "3a", 0, 0, 0], ["I", "3b", 0, 0, 0.5]], "relaxed_in": "r²SCAN+rVV10", "starting_structure": "a calculated one, made by putting other elements into a structure from the Materials Project or the Crystallography Open Database and relaxing it with the learned potential PET-OMat"}, "ground_state": {"method": "r²SCAN+rVV10", "program": "dft", "energy_above_hull_meV_per_atom": 0}, "notes_on_the_results": {"notes": ["By their coarse meshes of k-points, the list's energies can be several meV off.", "The pairs that I bridges at over 140° are Eu–I–Eu at 6.79 Å (180°).", "This is the lowest state found from nine collinear starts. The list's distances and energies, per Eu, are from rougher runs with fewer k-points, on the structure relaxed from parallel spins. With the full k-points, and relaxed only where that promised a gain, the best other state lies 4.8 meV per Eu higher. The list leaves out further states, from +9.2 up.", "It is a half-metal, with its gap in the minority spin. r²SCAN puts europium's filled 4f states too high, which often closes a gap, and then makes its magnetic order and spin polarisation unreliable. In that functional the crystal's electrons nearly fill whole bands, so the real one may well be a semiconductor.", "Spin–orbit coupling takes the ground state's density of states at the Fermi level from 0.33 to 1.04 per eV per atom. So large a change may come from a sharp peak, and is then unreliable.", "r²SCAN+rVV10 can choose the wrong magnetic order in a metal."]}}